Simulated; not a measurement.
{"formula": "Cs2CdGe3Se8", "space_group": "P2_12_12_1", "property": "relaxed structure and ground state", "method": {"name": "BEEF-vdW", "program": "VASP 6.6.1", "in_general": "The crystal is relaxed with density functional theory in VASP, a plane-wave PAW code, using BEEF-vdW, a nonlocal van der Waals functional that was trained on molecules, solids and surfaces, with spin. DFT starts from a learned potential's guess (PET-MAD or PET-OMat) where that lies near the starting structure, and from the starting structure too where the guess goes far. A few collinear magnetic orders are tried wherever a moment survives, and the relaxation keeps the starting symmetry unless such an order lowers it. All this is at 0 K, for perfectly ordered crystals, without zero-point energy, spin–orbit coupling or a Hubbard U. VASP gives the energies, forces and stresses, and our own optimiser moves the atoms and the cell, with the stress corrected for the finite cutoff."}, "values": {"volume_Å3_per_atom": 35.57, "density_g_per_cm3": 4.09, "formation_energy_eV_per_atom": -0.665, "band_gap_eV": 1.5, "least_direct_gap_eV": 1.5, "magnetic_order": "none"}, "structure": {"cell": {"a": 7.944, "b": 13.692, "c": 18.312}, "sites": [["Cs", "4a", 0.2184, 0.2027, 0.3465], ["Cs", "4a", 0.2439, 0.123, 0.9463], ["Cd", "4a", 0.0166, -0.0035, 0.6506], ["Ge", "4a", 0.02, 0.5316, 0.3466], ["Ge", "4a", 0.2319, 0.5487, 0.6776], ["Ge", "4a", 0.2429, 0.5534, 0.019], ["Se", "4a", 0.0001, 0.9251, 0.2622], ["Se", "4a", 0.0034, 0.4142, 0.4492], ["Se", "4a", 0.0034, 0.1193, 0.7663], ["Se", "4a", 0.0089, 0.114, 0.5305], ["Se", "4a", 0.2067, 0.3778, 0.6397], ["Se", "4a", 0.2233, 0.1311, 0.15], ["Se", "4a", 0.2336, 0.3817, 0.0553], ["Se", "4a", 0.2407, 0.3677, 0.8451]], "relaxed_in": "BEEF-vdW", "starting_structure": "a measured one from the Crystallography Open Database", "before_relaxation": {"space_group": "P2_12_12_1", "cell": {"a": 7.705, "b": 12.682, "c": 17.821}, "sites": [["Cs", "4a", 0.2319, 0.1877, 0.3469], ["Cs", "4a", 0.2455, 0.1227, 0.9483], ["Cd", "4a", 0.0206, 0.0009, 0.6529], ["Ge", "4a", 0.0205, 0.527, 0.3455], ["Ge", "4a", 0.2355, 0.5508, 0.6759], ["Ge", "4a", 0.2397, 0.5618, 0.0166], ["Se", "4a", 0.002, 0.9136, 0.2626], ["Se", "4a", 0.0029, 0.4026, 0.4477], ["Se", "4a", 0.0079, 0.1244, 0.7716], ["Se", "4a", 0.0149, 0.1254, 0.5337], ["Se", "4a", 0.2187, 0.3691, 0.6398], ["Se", "4a", 0.2219, 0.1349, 0.1502], ["Se", "4a", 0.2316, 0.3803, 0.0514], ["Se", "4a", 0.2381, 0.3667, 0.8421]]}}, "measured": ["Measured at an unlisted temperature: a = 7.705 Å, b = 12.682 Å and c = 17.821 Å (Morris et al., Chemistry of Materials, 2013; COD 4001810). The relaxed volume is 14.4% larger. In the measured cell, the relaxed fractional coordinates put every atom within 0.22 Å of its measured place. One Cs atom's nearest Cs in the measured crystal lies at 4.33 Å, and in the relaxed one those two lie 4.83 Å apart. Either the calculation or the measurement may be at fault, since published coordinates are often much less sure than the cell."], "notes_on_the_results": {"notes": ["Relaxed Cs₂CdGe₃Se₈: space group P2_12_12_1, 56 atoms in the primitive cell, 35.57 Å³ per atom, 4.09 g/cm³", "Neighbours: Cs1 has 9 Se at 3.73 to 4.45 Å [1 more Se at 4.66 Å]. Cs2 has 9 Se at 3.74 to 4.09 Å. Cd has 4 Se (1 at 2.70, 2 at 2.71 and 1 at 2.73 Å) [CdSe₄ tetrahedron, angles 99 to 116°]. Ge1, Ge2 and Ge3 have 4 Se at 2.34 to 2.48 Å [GeSe₄ tetrahedron, angles 97 to 117°]. Se1 and Se7 have 2 Ge at 2.43 to 2.47 Å (83 to 103° apart) and 3 Cs at 3.89 to 4.45 Å. Se2 and Se5 have 2 Ge at 2.43 to 2.48 Å (83 to 104° apart) and 2 Cs at 3.85 to 4.22 Å. Se3 and Se6 have 1 Ge at 2.34 to 2.37 Å, 1 Cd at 2.71 Å (Ge–Se–Cd 97 to 105°) and 2 Cs at 3.73 to 3.92 Å. Se4 has 1 Ge at 2.35 Å, 1 Cd at 2.73 Å (Ge–Se–Cd 97°) and 3 Cs (1 at 3.95 and 2 at 4.09 Å). Se8 has 1 Ge at 2.35 Å, 1 Cd at 2.70 Å (Ge–Se–Cd 103°) and 1 Cs at 3.83 Å. The shortest Ge–Ge distance is 3.23 Å and Cd–Ge 3.78 Å.", "Formation energy: −0.665 eV per atom, from bcc Cs (space group Im-3m), hcp Cd (space group P6_3/mmc), Ge (space group Fd-3m) and trigonal Se (space group P3_121).", "Magnetism: no moments survive from a start with parallel spins.", "Band gap (BEEF-vdW): 1.50 eV, direct, at Γ."]}, "run_times": {"this_calculation": ["The learned potential PET-MAD, first guess at the structure, which DFT may not use (56 atoms): 22 s on 4 vCPUs (AMD EPYC).", "VASP, BEEF-vdW single point (56 atoms, 4 k-points, spin-polarised, light settings): 10 min on 32 vCPUs (Intel Xeon).", "The learned potential PET-OMat, finite-difference Hessian to precondition DFT's relaxation, 3 runs (56 atoms): 21 to 22 s each on 4 vCPUs (AMD EPYC), summing to 64 s.", "VASP, BEEF-vdW relaxation, 3 runs (56 atoms): from 27 min (4 k-points, 5 steps) to 59 min (12 k-points, 3 steps) on 32 vCPUs (AMD EPYC), summing to 2.1 h.", "VASP, BEEF-vdW single point with band energies (56 atoms, 6 k-points, bands at 62 k-points): 93 min on 32 vCPUs (AMD EPYC).", "Together these used 121 vCPU-hours."]}}